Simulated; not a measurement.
{"formula": "NiAuF6", "space_group": "R-3", "property": "band gap and magnetic moments under pressure", "method": {"name": "r²SCAN+U (U = 2.4 eV on Ni), from cells of slightly less and more volume with the shape and atoms relaxed, at 0 K", "program": "dft", "known_error": "In our tests of r²SCAN on nine mostly stiff crystals without moments, the gap's dE/d ln V was on average 1.0 eV from the measured one and its dE/dP 7 meV per GPa, though a soft crystal's error per GPa can be many times that, and those tests say nothing of a magnet's slopes."}, "notes": ["The slopes leave out spin–orbit coupling, which can change them.", "The remaining notes are on the crystal's structure and ground state.", "r²SCAN+U can choose the wrong magnetic order, or give one to a crystal that really has none."], "caution": "Some of these results are doubtful; see the notes after them.", "values": {"gap_slope_with_pressure_meV_per_GPa": -13.1, "gap_slope_with_log_volume_eV": 0.48, "least_direct_gap_slope_with_log_volume_eV": 0.58, "log_moment_slope_with_log_volume": -0.08, "hydrostatic_bulk_modulus_GPa": 36.9}, "structure": {"cell": {"a": 4.987, "c": 13.967}, "sites": [["Ni", "3a", 0, 0, 0], ["Au", "3b", 0, 0, 0.5], ["F", "18f", 0.0029, 0.3497, 0.7488]], "relaxed_in": "r²SCAN+U (U = 2.4 eV on Ni)", "starting_structure": "a calculated one, made by putting other elements into a structure from the Materials Project or the Crystallography Open Database and relaxing it with the learned potential PET-OMat"}, "ground_state": {"method": "r²SCAN+U", "program": "dft", "energy_above_hull_meV_per_atom": 48, "band_gap_eV": 0.83, "band_gap_with_spin_orbit_eV": 0.81, "magnetic_order": "ferrimagnetic"}, "notes_on_the_results": {"notes": ["With 2% less and more volume (steps of 0.02 in ln V), and the shape and atoms relaxed, in the same magnetic order, the pressure changes by +0.80 and −0.68 GPa, which is a bulk modulus of 36.9 GPa. Each 1% of volume changes a by 0.51% and c by −0.03%.", "The r²SCAN+U gap changes by −9 meV when squeezed and by +10 meV when stretched, so dE/d ln V is 0.48 eV and dE/dP is −13.1 meV per GPa.", "The least direct gap changes by −11 meV when squeezed and by +12 meV when stretched, so its dE/d ln V is 0.58 eV and its dE/dP is −15.6 meV per GPa.", "The integral of the spin density's size, which is 0.34 μB per atom, changes by +0.15% when squeezed and by −0.17% when stretched, so d ln m/d ln V is −0.08. The net moment doesn't change.", "A slope of under 1 eV in the volume is within the method's error, so even its sign is unsure.", "The remaining notes are on the crystal's structure and ground state.", "A distortion to a lower symmetry strains the crystal by up to 2.9% and shifts atoms by up to 0.08 Å, which is averaged out in the structure that is given.", "The crystal has moments on Au, which has no U, and in our tests on such compounds the gap in r²SCAN+U was typically a third of HSE06's."]}, "run_times": {"this_property": ["r²SCAN+U relaxation in a fixed cell, 9 runs (8 atoms, 432 k-points, spin-polarised): from 20 s (1 step) to 47 s (6 steps) on 16 vCPUs (AMD EPYC), summing to 5.5 min.", "r²SCAN+U single point with band energies, 3 runs (8 atoms, 432 k-points, bands at 158 k-points, spin-polarised): 17 to 21 s each on 16 vCPUs (AMD EPYC), summing to 57 s.", "Together these used 1.7 vCPU-hours."]}}